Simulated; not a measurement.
{"what": "Modifying a surface, as before an etch: H replaced by Cl, on Ge(100)-(2×1), with one H on each dimer atom", "coverage": "1 exchange in the cell, which is 0.8 per nm², or 1/8 for each (1×1) cell of the unreconstructed face", "series": "The coverage changes, through 1, 2, 4, 6 and 8 in the cell.", "method": "Plane-wave PAW DFT in our DFT code, with a smooth cutoff centred on 570 eV, a Γ-centred 3×3 mesh, a dipole correction, and Gaussian smearing of 0.02 eV, extrapolated to zero. Slabs and gases were relaxed in r²SCAN+rVV10. RPBE, rev-vdW-DF2 and HSE06 are single points on the r²SCAN+rVV10 structures and lattice, and of those only rev-vdW-DF2 has dispersion. The cell keeps the untreated lattice, so a modified layer can be strained. Energies have no zero-point, thermal or spin–orbit terms, and none is a barrier. Each slab's energy had a search for lower electronic states, spin-polarised ones included (a lighter one in HSE06). Each gas is the lowest of a few shapes, in each functional's own lowest spin, which needn't be the measured ground state.", "starting_surface": "Ge₅₆H₂₄, over 128.0 Å². The slab was cut from the bulk crystal, with 7 atomic layers and an H-capped back. The lowest 2 layers and their H are held.", "search": "Basin hopping with short anneals, on the learned potentials PET-MAD-XS and PET-MAD-S (1.6), which have no spin, tried 5,971 structures, with the added atoms on the surface, in its bonds and beneath it. The lowest structures on like materials and with other added elements were also tried here, first on a learned potential. The surface's own atoms could move, but none was added or lost beyond the exchange, which fixes only the net composition. A structure didn't count if a molecule had come off (but for a hydride that hydrogen bonds hold), if two like added atoms had bonded, if one lay among the held atoms, or if it stood over 6 Å above the starting top. DFT calculated 2 of them and relaxed 2, with PET-MAD-S choosing the optimiser's steps. The lowest in this cell needn't be the real surface's form, nor one that it can reach.", "known_errors": "This kind's check against measurements passed for structures, and missed for energies and levels. In r²SCAN+rVV10, 25 bond lengths of adatoms on metals, Si and Ge were off by a mean 1.3% (0.03 Å), and the commonest site was right in all 30 layers, though for I on Ni(100) the lowest structure was a rebuilt one, and not the measured overlayer. It overbound H, O, Cl and I on metals by a mean 12% of the bond to the free atom (0.41 eV in 14 cases, against a mark of 8%), and by 28% in the four with a halogen. On those 14, rev-vdW-DF2 erred by 12% and RPBE by 5%. They take the lowest calculated coverage, which can be below the measured one. In r²SCAN+rVV10, eight changes of a work function, ionisation energy or electron affinity were off by a mean 38% (0.51 eV, against a mark of 25%), and 11 of 12 measured signs were right. The largest error was 87% (2.6 eV), for O on diamond, where the search found a rebuilt layer that the real surface needn't have. No binding energy was checked on a semiconductor. Against nine measured enthalpies of reactions among main-group gases, the bare electronic energies were off by a mean 2% (0.16 eV) in r²SCAN+rVV10, 8% in RPBE, 5% in rev-vdW-DF2 and 2% in HSE06. Against four of tungsten's fluorides, which also lack spin–orbit coupling, r²SCAN+rVV10 overbound by a mean 7% (0.9 eV). Removal energies haven't been checked against measurements, and aren't etch rates. They can jump by several eV between coverages, with how well the hole heals. Of about 1,600 whose remaining atoms another calculation also reached, a fifth were over 10% lower with the rest in its lowest known form. RPBE's removal energies can be far below the others'. In one test each on Si, TiN and HfO₂, relaxing the slabs in RPBE at its own volume raised them by 1, 5 and 19% (up to 0.65 eV), which closed under a fifth of that difference. A second search, twice as hard and from another seed, ended over 0.05 eV a cell above or below the first in 3 of 78 plain overlayers, and in 33 of 76 rebuilt layers. Those 33 differed by a median 3% of the mean reaction energy (0.04 eV), and four by over 10%. On the same structures and one k-point, VASP differed from our DFT code by a mean 0.7% in both 173 reaction energies (0.01 eV) and 100 removal energies (0.03 eV).", "lowest_structure_in_r²SCAN+rVV10": "The added atoms lie on the surface, and break none of its back bonds.", "reaction_energies_eV (negative is downhill)": [{"reaction": "H(surface) + HCl(g) → Cl(surface) + H₂(g)", "mean_from_the_starting_surface": {"r²SCAN+rVV10": -0.71, "rev-vdW-DF2": -0.71, "HSE06": -0.52}, "methods_on_its_sign": "they agree"}, {"reaction": "H(surface) + 1/2 Cl₂(g) → Cl(surface) + 1/2 H₂(g)", "mean_from_the_starting_surface": {"r²SCAN+rVV10": -1.67, "rev-vdW-DF2": -1.57, "HSE06": -1.5}, "methods_on_its_sign": "they agree"}], "taking_off_an_atom": {"about": "The energy to take one atom of the surface into the gas, alone or with ligands from within 5 Å. PET-MAD-S ranked up to 12 unlike atoms that have enough within that reach, mostly with only their own and the nearest others, and DFT relaxed what the easiest of those left behind. That had no further search, so each value is an upper bound on its reaction's energy in this cell. A lone atom was taken from a modified site. Bonds and moves are net changes, since a like atom can drop into the hole. Only these products were tried.", "from_this_surface": [{"leaves_as": "GeCl(g)", "its_unpaired_electrons_in_r²SCAN+rVV10": 1, "energy_eV": {"r²SCAN+rVV10": 4.92, "RPBE": 3.51, "rev-vdW-DF2": 4.16, "HSE06": 4.68}, "methods_on_the_sign": "they agree", "bonds_cut": {"Ge–Ge": 3, "Ge–H": 1, "Ge–Cl": 1}, "net_bonds_gained_by_the_rest": {"Ge–H": 1}, "its_ligands": "It had none of its 1 ligand, and took 1 from other atoms.", "atoms_tried": 4, "largest_move_of_the_rest_Å": 2.57}], "from_the_starting_surface": [{"leaves_as": "GeH(g)", "its_unpaired_electrons_in_r²SCAN+rVV10": 1, "energy_eV": {"r²SCAN+rVV10": 5.78, "RPBE": 4.53, "rev-vdW-DF2": 5.07, "HSE06": 5.62}, "methods_on_the_sign": "they agree", "bonds_cut": {"Ge–Ge": 3}, "its_ligands": "It had 1 of its 1 ligand already.", "atoms_tried": 3, "largest_move_of_the_rest_Å": 1.47, "with_the_rest_in_its_lowest_known_form": {"about": "Another calculation reached a lower structure of the remaining atoms, by taking GeI off the surface with H replaced by I (1 in the cell). Getting there from this one may take several hops, which weren't calculated.", "energy_eV": {"r²SCAN+rVV10": 5.58, "RPBE": 4.3, "rev-vdW-DF2": 4.84, "HSE06": 5.41}}}]}, "the_modified_layer": {"about": "All in r²SCAN+rVV10, as means over each group. For the surface's own atoms, two numbers are the values before and after the modification. Bonds are judged by distance. A back bond joins two of the starting surface's atoms, other than H and terminal groups, and counts as broken once it's 25% longer or another atom has gone into it. ICOHP (more negative for a stronger covalent bond, and not a bond energy) and the bond order ICOBI come from our DFT code's own, still provisional projection, and compare only between bonds of the same elements. Bader's charges are left out where their basins are in doubt. Löwdin's depend on the projection, and show only trends.", "added_atoms": [{"atoms": "1 Cl, bonded to 1 Ge", "height_over_those_Å": 2.05, "Bader_charge_e": -0.57, "Löwdin_charge_e": -0.27, "Cl–Ge": {"length_Å": 2.191, "ICOHP_eV": -6.02, "ICOBI": 0.85}}], "lowest_and_highest_added_atom_over_the_starting_top_Å": [0.52, 0.52], "mean_distance_to_the_nearest_like_added_atom_Å": {"Cl": 11.31}, "the_surface's_atoms": [{"atoms": "1 Ge, bonded to 1 Cl of the added atoms", "rise_Å": -0.08, "Bader_charge_e": [0.31, 0.46], "change_of_Löwdin_charge_e": 0.21, "back_bonds_an_atom": {"before": 3.0, "kept": 3.0}, "kept_back_bonds": {"to": "Ge", "length_Å": [2.463, 2.468], "ICOHP_eV": [-5.08, -5.04], "ICOBI": [0.9, 0.86]}}], "broken_back_bonds_in_the_cell": 0}, "levels_eV": {"about": "The edges are the highest filled and lowest empty levels on the mesh, from the vacuum over the top face. The whole slab's are often states of its untreated back, so the upper half's take only levels with a third or more of their weight above about the starting slab's middle, and can jump by 1 eV or more as a level crosses that share. They are a thin slab's, which may be surface states, and aren't the bulk's ionisation energy or electron affinity.", "edges": {"r²SCAN+rVV10": {"before": {"whole_slab": [-4.92, -3.54], "upper_half": [-4.92, -3.54]}, "after": {"whole_slab": [-5.22, -3.83], "upper_half": [-5.22, -3.83]}}, "HSE06": {"before": {"whole_slab": [-5.09, -3.35], "upper_half": [-5.09, -3.35]}, "after": {"whole_slab": [-5.41, -3.65], "upper_half": [-5.41, -3.65]}}}, "rise_of_the_vacuum_level_over_the_held_atoms'_potential": {"r²SCAN+rVV10": 0.31, "RPBE": 0.29, "rev-vdW-DF2": 0.29, "HSE06": 0.32}}, "other_structures": {"others_that_r²SCAN+rVV10_relaxed_to_within_0.01_to_0.2_eV_a_cell": 0, "some_with_other_sites_or_bonds (which needn't be the next lowest)": [{"r²SCAN+rVV10_energy_above_this_one_eV_a_cell": 0.4, "added_atoms": "1 Cl bonded to 1 Ge. Broken bonds of the surface's own: 2. New ones: 2."}]}, "structure": {"about": "Relaxed in r²SCAN+rVV10, in Cartesian Å, and without its 54 deepest atoms.", "cell": [[11.313, 0.0, 0.0], [0.0, 11.313, 0.0], [0.0, 0.0, 30.0]], "added": ["Cl 8.48 8.49 13.23"], "others": ["H 11.14 5.83 12.71", "H 2.68 8.64 12.70", "H 8.34 2.98 12.70", "H 0.15 11.17 12.70", "H 5.81 5.51 12.70", "H 5.51 0.15 12.70", "H 2.98 2.68 12.70", "Ge 0.54 10.79 11.27", "Ge 6.19 5.12 11.27", "Ge 7.96 3.36 11.26", "Ge 2.30 9.02 11.26", "Ge 5.13 0.53 11.26", "Ge 3.36 2.30 11.26", "Ge 10.80 6.17 11.25", "Ge 9.03 7.94 11.18", "Ge 4.16 9.99 10.00", "Ge 6.99 1.50 10.00", "Ge 4.33 4.16 10.00", "Ge 1.50 1.33 10.00", "Ge 9.82 4.32 10.00", "Ge 1.34 7.16 10.00", "Ge 7.13 6.98 9.98", "Ge 10.00 9.85 9.98", "Ge 2.83 5.66 8.71", "Ge 0.00 2.82 8.71"]}, "second_code": {"method": "r²SCAN+rVV10 single points on the same structures, in our DFT code and in VASP (600 eV), in eV. Both use one k-point, so they compare the codes and aren't converged values.", "H(surface) + HCl(g) → Cl(surface) + H₂(g)": {"our DFT code": -0.72, "VASP": -0.71}, "taking off GeCl(g), in a harder way than the one above": {"our DFT code": 5.54, "VASP": 5.55}}, "run_times": ["r²SCAN+rVV10 relaxation of the starting surface in our DFT code, with other functionals' single points (80 atoms): 1,788 s on 16 vCPUs (Intel Xeon).", "r²SCAN+rVV10 relaxations of a gas in our DFT code, with other functionals' single points, 5 runs (2 atoms): 29 to 582 s each on 8 vCPUs (AMD EPYC).", "relaxations with the treatment undone, on the learned potential PET-MAD-S (1.6): 68 s on 16 vCPUs (Intel Xeon).", "r²SCAN+rVV10 relaxations of the surfaces that products leave behind, in our DFT code, with other functionals' single points, 3 runs (78 atoms): 2,771 to 9,150 s each on 16 vCPUs (Intel Xeon).", "HSE06 single points in our DFT code, from r²SCAN+rVV10's states, 3 runs (78 to 80 atoms): 71 to 107 s each on one H100.", "a look for atoms to remove, on the learned potential PET-MAD-S (1.6): 40 s on 16 vCPUs (Intel Xeon).", "basin hopping on the learned potentials PET-MAD-XS and PET-MAD-S (1.6), 2 runs (80 atoms): 476 to 642 s each on 16 vCPUs (Intel Xeon).", "r²SCAN+rVV10 relaxations of a coverage's candidates in our DFT code, with other functionals' single points (80 atoms): 3,291 s on 16 vCPUs (Intel Xeon).", "relaxations with a learned potential, and not DFT, 3 runs (80 atoms): 1 s each on one shared H100.", "single point with r²SCAN+rVV10 in our DFT code, 3 runs (78 to 80 atoms): 75 to 113 s each on 16 vCPUs (AMD EPYC, Intel Xeon)."]}